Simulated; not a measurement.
{"formula": "NaCuTiSeS2", "space_group": "Cmcm", "property": "orbital make-up of the electronic states", "method": {"name": "r²SCAN, with Löwdin's projections of the states", "program": "our DFT code", "known_error": "In our tests on 61 crystals, our DFT code and VASP agreed within 0.05 eV on a centre and 1 point on a share nine times in ten, but another choice of orbitals often changes a share by 10 to 60% of itself, and typically moves a centre by 0.1 eV, or by 0.3 for an early metal's d and 0.7 for a metal's p."}, "notes": ["Our DFT code projects the states on free atoms' orbitals, made orthogonal by Löwdin's method, and our own script averages over energy, so counts and shares are approximate.", "A shell's centre is the mean energy of the middle 80% of its filled states, over all its element's atoms, and its marks are the means around their 10% and 90% points. Its count includes its share of the bonds, so a formally empty shell has one too.", "Energies are from the Fermi level, and states are counted down to −12 eV, or −17 for Ti 3d, Se 4p and S 3p. A shell may have gaps between its marks, so its centre is a mean and needn't be a level. Weight in a distant band can pull a mark far out, and the centre too.", "Densities of states are of both spins, and are converged to about 5%, except beside narrow peaks and in dips. Those at the Fermi level are averaged over about 0.1 eV, so beside a steep edge they take in its tail.", "The rest of the states lies in shells that aren't named, such as most elements' outer s, or in no orbital, as between the atoms. Most metals' empty p shells aren't projected on, so their neighbours' counts and shares take in part of that weight.", "These states are calculated without spin–orbit coupling, which would split Se 4p.", "The remaining notes are on the crystal's structure and ground state.", "r²SCAN puts Cu's and Ag's filled d levels too high, so such a compound's gap is typically 0.6 to 1.1 eV too narrow, and can close."], "values": {"filled_shells": {"Cu 3d": {"electrons_per_atom": 9.6, "centre_eV": -3.18, "lower_mark_eV": -4.7, "upper_mark_eV": -1.5}, "Ti 3d": {"electrons_per_atom": 2.7, "centre_eV": -3.4, "lower_mark_eV": null, "upper_mark_eV": -1.2}, "Se 4p": {"electrons_per_atom": 4.8, "centre_eV": -3.61, "lower_mark_eV": -5.7, "upper_mark_eV": -1.1}, "S 3p": {"electrons_per_atom": 4.8, "centre_eV": -3.75, "lower_mark_eV": -5.5, "upper_mark_eV": -1.5}}, "states_at_the_fermi_level_per_eV_per_atom": 0.14, "mean_states_per_eV_per_atom_in_ranges_from_the_fermi_level": {"−1.5 to 0 eV": 0.36, "−0.3 to 0 eV": 0.074, "0 to 0.3 eV": 0.31, "0 to 1.5 eV": 0.67}, "shares_at_the_fermi_level_percent": {"Ti 3d": 73, "S 3p": 10, "Se 4p": 8, "Cu 3d": 4, "the rest": 5}, "states_at_the_fermi_level_per_eV_per_atom_of_its_element": {"Cu 3d": 0.034, "Ti 3d": 0.61, "Se 4p": 0.067, "S 3p": 0.04}}, "structure": {"cell": {"a": 3.573, "b": 13.261, "c": 9.717}, "sites": [["Na", "4c", 0, 0.233, 0.25], ["Cu", "4c", 0, 0.5322, 0.25], ["Ti", "4a", 0, 0, 0], ["Se", "4c", 0, 0.9135, 0.25], ["S", "8f", 0, 0.3786, 0.5559]], "relaxed_in": "r²SCAN", "starting_structure": "a calculated one from the Open Quantum Materials Database"}, "ground_state": {"method": "r²SCAN", "program": "our DFT code", "energy_above_hull_meV_per_atom": 33, "magnetic_order": "none"}, "notes_on_the_results": {"notes": ["Part of Ti 3d lies far down, among the s bands, which pull its lower mark down to −7.8 eV, so that isn't given as a value.", "Within 1.5 eV of the Fermi level the density of states, per eV and atom and averaged over about 0.1 eV, is highest (1.53) at +0.95 eV. It stays above half of that from +0.53 to +1.13 eV. Unaveraged, it is under 0.002, as in a gap or a very light band, from about +1.26 to +1.46 eV."]}, "run_times": {"this_property": ["Our DFT code, r²SCAN single point with density of states (12 atoms, 400 k-points, 2,527-point k-mesh for the density of states): 1.8 min on 16 vCPUs (Intel Xeon)."]}}